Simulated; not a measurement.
{"formula": "ScPd9Cu2", "space_group": "P4/mmm", "property": "relaxed structure and formation energy", "method": {"name": "r²SCAN", "program": "dft", "known_error": "On alloys and other crystals with few anions or none in our tests, it missed measured formation enthalpies by 0.05 eV per atom and volumes by 1.5% on average. Its competing phases and elements may have used any of our builds. Put on one zero, their energies agreed within 0.13 meV per atom in nine of ten, but about one magnetic run in fifty ended in another state."}, "notes": ["A learned potential took the relaxation's first steps, and DFT finished it. No distortion of lower symmetry was looked for, except any that an order of spins or orbitals brings, so the crystal may be unstable against one.", "The hull is built from a list of measured and predicted phases of these elements, in the same method. Most of those were relaxed by a learned potential and then loosely by DFT, which in a few left the potential's cell as it was.", "In our tests the cohesive energies of 22 transition metals missed by 0.4 eV per atom on average, and a compound carries its elements' errors in proportion.", "The states at the Fermi level are averaged over about 0.1 eV.", "A label such as Pd1 counts that element's sites, in the structure's order.", "The formation energy is relative to hcp Sc (ferromagnetic in r²SCAN, unlike the real metal; the moments lower that metal by about 40 meV per Sc atom), fcc Pd (ferromagnetic in r²SCAN, unlike the real metal; the moments lower that metal by about 10 meV per Pd atom) and fcc Cu.", "Our list of phases has no other structure of this formula, so none was compared."], "structure": {"cell": {"a": 3.897, "c": 11.595}, "sites": [["Sc", "1a", 0, 0, 0], ["Pd", "1c", 0.5, 0.5, 0], ["Pd", "2e", 0, 0.5, 0.5], ["Pd", "2h", 0.5, 0.5, 0.3367], ["Pd", "4i", 0, 0.5, 0.1741], ["Cu", "2g", 0, 0, 0.3395]], "relaxed_in": "r²SCAN", "before_relaxation": {"source": "a calculated one from the Alexandria database", "space_group": "P4/mmm", "cell": {"a": 3.94, "c": 11.748}, "sites": [["Sc", "1a", 0, 0, 0], ["Pd", "1c", 0.5, 0.5, 0], ["Pd", "2e", 0, 0.5, 0.5], ["Pd", "2h", 0.5, 0.5, 0.3364], ["Pd", "4i", 0, 0.5, 0.1733], ["Cu", "2g", 0, 0, 0.339]]}}, "values": {"formation_energy_eV_per_atom": -0.326, "energy_above_hull_meV_per_atom": 25, "cohesive_energy_eV_per_atom": 4.39, "band_gap_eV": 0.0, "states_at_fermi_level_per_eV_per_atom": 0.85, "unenhanced_sommerfeld_coefficient_mJ_per_K2_per_mol_of_atoms": 2.0, "density_g_per_cm3": 10.65, "volume_Å3_per_atom": 14.67, "magnetic_order": "none", "dimensions_of_bonding": 3, "is_polar": false, "nearest_neighbours_Å": {"Pd–Cu": 2.69, "Pd–Pd": 2.71, "Sc–Pd": 2.76}, "neighbours": {"Sc": "12 Pd (4 at 2.76 and 8 at 2.81 Å) [cuboctahedron]", "Pd1": "4 Sc at 2.76 Å and 8 Pd at 2.81 Å [cuboctahedron]", "Pd2": "4 Cu at 2.69 Å and 8 Pd (4 at 2.72 and 4 at 2.76 Å) [cuboctahedron]", "Pd3": "8 Pd (4 at 2.71 and 4 at 2.72 Å) and 4 Cu at 2.76 Å [cuboctahedron]", "Pd4": "8 Pd (2 at 2.71, 4 at 2.76 and 2 at 2.81 Å), 2 Cu at 2.73 Å and 2 Sc at 2.81 Å [cuboctahedron]", "Cu": "12 Pd (4 at 2.69, 4 at 2.73 and 4 at 2.76 Å) [cuboctahedron]"}, "shortest_distances_of_other_pairs_Å": {"Cu–Cu": 3.72, "Sc–Sc": 3.9, "Sc–Cu": 3.94}, "lowest_mixture_of_other_formulas": [{"formula": "ScPd8", "space_group": "I4/mmm", "share_of_atoms": 0.5, "formation_energy_eV_per_atom": -0.417, "structure_is_from": "Alexandria"}, {"formula": "PdCu", "space_group": "Pm-3m", "share_of_atoms": 0.333, "formation_energy_eV_per_atom": -0.124, "structure_is_from": "the Materials Project"}, {"formula": "ScPd5", "space_group": "Cmmm", "share_of_atoms": 0.167, "formation_energy_eV_per_atom": -0.607, "structure_is_from": "OQMD"}], "energy_above_that_mixture_meV_per_atom": 25}, "notes_on_the_results": {"notes": ["No lower state came from starting with parallel or opposed spins. The first, coarse run had moments, which died in the relaxation."]}, "run_times": {"relaxation_and_ground_state": ["The learned potential PET-MAD, first guess at the structure, which DFT may not use (12 atoms): 10 s on 4 vCPUs (Intel Xeon).", "r²SCAN single point, 16 runs (12 atoms): from 14 s (50 k-points, spin-polarised) to 59 s (243 k-points, spin-polarised, light settings) on 4 vCPUs (Intel Xeon), summing to 8.3 min.", "r²SCAN single point, 6 runs (spin-polarised, light settings): from 13 s (12 atoms, 243 k-points) to 21 s (24 atoms, 100 k-points) on 16 vCPUs, summing to 94 s.", "r²SCAN relaxation, 3 runs (12 atoms, 4 steps): from 12 s (486 k-points) to 15 s (200 k-points, spin-polarised) on 16 vCPUs (AMD EPYC), summing to 41 s.", "r²SCAN single point with band energies (12 atoms, 256 k-points, bands at 126 k-points): 11 s on 16 vCPUs (AMD EPYC).", "Together these used 73 vCPU-minutes."]}}